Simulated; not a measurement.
{"formula": "AlOCl", "space_group": "Pmmn", "property": "relaxed structure and ground state", "method": {"name": "B3LYP", "program": "dft", "in_general": "The crystal is relaxed with density functional theory in a plane-wave PAW code, using B3LYP, a hybrid functional that was fitted to molecules, with a fifth of exact exchange, with spin. DFT starts from a learned potential's guess (PET-MAD or PET-OMat) where that lies near the starting structure, and from the starting structure too where the guess goes far. A few collinear magnetic orders are tried wherever a moment survives, and the relaxation keeps the starting symmetry unless such an order lowers it. All this is at 0 K, for perfectly ordered crystals, without zero-point energy, spin–orbit coupling, a Hubbard U or long-range dispersion forces. Here r²SCAN relaxes each crystal first and searches its magnetic orders. B3LYP then relaxes it again on a coarser k-mesh, and its energy is corrected to the usual mesh by the change that r²SCAN shows between the two. In HSE06, where we tested it, that leaves an error of about 2 meV per atom in an insulator, and up to 20 in a metal. Where both functionals give a crystal no moments and a gap of over 0.15 eV, and r²SCAN shows that the coarser mesh displaces its structure, that is corrected in the same way."}, "caution": "Some of these results are doubtful; see the notes after them.", "values": {"volume_Å3_per_atom": 21.41, "density_g_per_cm3": 2.03, "formation_energy_eV_per_atom": -2.64, "band_gap_eV": 7.46, "least_direct_gap_eV": 7.75, "magnetic_order": "none"}, "structure": {"origin_choice": 2, "cell": {"a": 3.18, "b": 3.627, "c": 11.14}, "sites": [["Al", "2a", 0.25, 0.25, 0.0745], ["O", "2b", 0.25, 0.75, 0.0338], ["Cl", "2b", 0.25, 0.75, 0.7745]], "relaxed_in": "B3LYP", "starting_structure": "a calculated one from the Materials Project", "before_relaxation": {"space_group": "Pmmn", "origin_choice": 2, "cell": {"a": 3.141, "b": 3.619, "c": 7.926}, "sites": [["Al", "2a", 0.25, 0.25, 0.1036], ["O", "2b", 0.25, 0.75, 0.0486], ["Cl", "2b", 0.25, 0.75, 0.6856]]}}, "notes_on_the_results": {"notes": ["Relaxed AlOCl: space group Pmmn, 6 atoms in the primitive cell, 21.41 Å³ per atom, 2.03 g/cm³", "Neighbours: Al has 4 O (2 at 1.87 and 2 at 2.00 Å) and 2 Cl at 2.31 Å [AlO₄Cl₂ octahedron, angles 82 to 106°]. O has 4 Al (2 at 1.87 and 2 at 2.00 Å). Cl has 2 Al at 2.31 Å (87° apart). The shortest Al–Al distance is 2.93 Å.", "The strongest bonds, judged by their lengths, form layers, and the shortest contact between those is Cl–Cl at 6.57 Å.", "Formation energy: −2.640 eV per atom, from fcc Al (space group Fm-3m), O₂ molecules and Cl₂ molecules.", "Magnetism: no moments.", "r²SCAN had relaxed the crystal to 15.36 Å³ per atom.", "Band gap (B3LYP): 7.46 eV, indirect, from a point near k = (0.47, 0, 0.5) to Γ. The least direct gap is 7.75 eV, at Γ. On this structure r²SCAN's gap is 6.56 eV, and its least direct gap is 6.91 eV. Here k is in the reciprocal axes of the conventional cell."], "on_the_method": {"caveats": ["Its layers, chains or molecules are all but unbound in this functional, so its volume probably depends on where the relaxation stopped."]}}, "run_times": {"this_calculation": ["r²SCAN single point, 3 runs (6 atoms): from 6 s (30 k-points) to 13 s (300 k-points) on 4 vCPUs (Intel Xeon), summing to 28 s.", "r²SCAN relaxation, 2 runs (6 atoms): 20 s (100 k-points, 9 steps) and 22 s (400 k-points, 2 steps) on 4 vCPUs (Intel Xeon).", "B3LYP relaxation, 2 runs (6 atoms): 9 s (30 k-points, 2 steps) and 22 s (36 k-points, 15 steps) on 16 vCPUs (AMD EPYC).", "r²SCAN single point with band energies, 3 runs (6 atoms, 80 k-points): from 7 s (bands at 16 k-points) to 16 s (bands at 118 k-points) on 4 vCPUs (Intel Xeon), summing to 32 s.", "B3LYP single point with band energies (6 atoms, 36 k-points, bands at 2 k-points): 6 s on 16 vCPUs (Intel Xeon).", "Together these used 17 vCPU-minutes."]}}